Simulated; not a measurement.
{"formula": "NiPdZnAl", "space_group": "P4mm", "property": "optical response and colour of a metal", "method": {"name": "r²SCAN", "program": "dft", "known_error": "In our tests on 21 metals, its reflectance near 633 nm missed the measured one by 4 percentage points in the median, but by 19 to 28 in copper, TiN and AuAl₂, and in an earlier test by 38 in VN."}, "notes": ["The spectrum is that of independent particles, without local fields or spin–orbit coupling. The free electrons' damping isn't calculated, but taken as 0.1 eV. The transitions between bands are smeared by 0.1 eV, and their lifetimes, which would smooth peaks and dips, are left out.", "A reflectance is a flat surface's at normal incidence, and the colour is that of its mirror reflection in daylight. They and ε are means over polarisations. The film is free-standing and has that mean ε, and the sunlight is AM1.5G. The sphere is far smaller than the wavelength, and a value for a range is a mean over photon energy.", "The lowest plasmon is taken as the first energy at which ε₁ rises through zero with an ε₂ under 2, or under 5 if that zero is sharp. The strongest peak of energy loss can lie far higher. Over 8 eV ε₁ often grazes zero, so the plasmon can be many eV wide, and another zero could have counted. Its energy hasn't been tested against measurement."], "values": {"unscreened_plasma_energy_of_free_electrons_eV": 6.56, "least_unscreened_plasma_energy_over_polarisations_eV": 6.38, "polarisation_of_plasmon_and_onset": "none, as they are those of the mean ε", "lowest_plasmon_eV": 16.7, "interband_onset_eV": null, "reflectance_percent": {"450 nm": 39, "550 nm": 48, "633 nm": 57, "650 nm": 59}, "permittivity_at_633_nm": {"ε1": -5.6, "ε2": 9.2}, "interband_ε2": {"0.5 eV": 65, "0.75 eV": 21, "1 eV": 13, "1.25 eV": 7.3, "1.5 eV": 7.5, "2 eV": 8.6, "3 eV": 8.1, "5 eV": 7.9}, "plasmonic_quality_−ε1/ε2_at_633_nm": 0.61, "colour_CIELAB": {"L*": 75, "a*": 4, "b*": 11, "C*": 12}, "sunlight_absorbed_by_an_opaque_piece_percent": 33, "daylight_through_a_10_nm_film_percent": 44, "width_of_hyperbolic_range_eV": 0.0, "absorption_of_a_small_sphere_in_water_um2_per_um3": {"400 to 700 nm": 28, "700 to 1350 nm": 5.6}, "mean_interband_ε2_from_800_to_2500_nm": 18}, "structure": {"cell": {"a": 2.914, "c": 6.059}, "sites": [["Ni", "1a", 0, 0, 0], ["Pd", "1a", 0, 0, 0.486], ["Zn", "1b", 0.5, 0.5, 0.7649], ["Al", "1b", 0.5, 0.5, 0.2237]], "relaxed_in": "r²SCAN", "starting_structure": "a calculated one from the Alexandria database"}, "ground_state": {"method": "r²SCAN", "program": "dft", "energy_above_hull_meV_per_atom": 35, "magnetic_order": "none"}, "notes_on_the_results": {"notes": ["The free electrons' plasma energy is 6.56 eV (6.4 across c and 6.9 along c). The mean ε₁ first rises through zero at 2.68 eV, but with an ε₂ of 8.4 that is too damped to count as a plasmon. The lowest zero that is sharp, or has little loss, is the plasmon at 16.70 eV.", "Up to 8 eV, the mean ε₂ of the transitions between bands has a local peak of 9.0 at 3.6 eV. It is already over 1 at 0.3 eV, the lowest energy that is looked at, so no onset is given. A clear window, in which it stays under 1 just above the plasmon, is looked for only where the plasmon lies under 5 eV.", "At 633 nm, depending on the polarisation, it reflects 56% across c and 58% along c, a contrast of 2 points.", "Between 0.5 and 5 eV, a small sphere of it in water absorbs with its most prominent peak at 4.36 eV, where its cross-section for each volume is 56 μm² per μm³ and ε is −1.2 + 5.9i for the polarisation that absorbs most. The sphere's plasmon needs ε₁ near −3.5 and a small ε₂.", "From 3.51 eV to 4.51 eV, ε₁ is negative for one polarisation and positive for another, and that is the widest of several such stretches. But to count as hyperbolic it has to be larger in size than ε₂ in both, and no such range is 0.05 eV wide. Within that stretch it comes nearest at 3.94 eV, where ε is 1.4 + 9.3i across c and −1.4 + 8.9i along c."]}, "run_times": {"this_property": ["r²SCAN single point with independent-particle optics (4 atoms, 1,152 k-points, 54 bands, k·p interpolation between the k-points): 52 s on 4 vCPUs (AMD EPYC)."]}}